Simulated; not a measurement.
{"fragment": "N(CH3)3", "formula": "C3H9N", "face": "η₂-CuAl(001)", "about": "Part of a network of reactions for the thermal atomic layer deposition of CuAl on itself. The slab was cut from the crystal at rev-vdW-DF2's lattice (a = 12.064, b = 4.085, c = 6.914 Å), and is 11.3 Å thick, with its lowest 70% of atoms held and Al and Cu outermost. That cell is monoclinic, with β = 124.9°. In rev-vdW-DF2 it had the lowest surface energy of 43 endings of 6 low-index faces that aren't polar, each in its smallest cell, at chemical potentials midway between those of the film's equilibria with its two neighbouring solids. In rev-vdW-DF2's tests of this slab with Cl, CO and an adatom, a finer k-mesh than the energies' moved an energy of adsorption by up to 0.02 eV (1.6%), a wider cell (where the site was the same) by 0.01 eV (1.1%), and more held layers by 0.05 eV (3.6%), where the percentages are of those energies' mean size. The film is taken to be this form of the crystal, though it may grow in another, or be amorphous.", "method": "Plane-wave PAW DFT. rev-vdW-DF2 made the structures and vibrations, from starts that learned potentials proposed, and r²SCAN+rVV10, optB88-vdW and RPBE are single points on those structures. optB88-vdW is close kin to rev-vdW-DF2, so their agreement shows little, and RPBE has no dispersion, so it binds large fragments too weakly. A star marks what is adsorbed. Each fragment is alone in its cell on a clean face, where a film that grows is crowded and rough. Energies are electronic, with no zero-point energy unless they say so. The slab is Al60Cu55, with its lowest 80 atoms held, in a cell of 1.23 nm² by 27.5 Å, with a dipole correction. Its k-mesh is 2×2 shifted for structures and 3×3 shifted for energies, which are extrapolated from a Gaussian smearing of 0.2 eV. Each energy had a search for lower electronic states. rev-vdW-DF2's also tested for a magnet, and the other methods have spin only where it found one. Free molecules and solids were relaxed in rev-vdW-DF2 too, in cells and meshes of their own, and each method has one cutoff for them and the slab. Atoms count as bonded within 1.22 times the sum of their covalent radii plus 0.1 Å, and hollows of different stacking aren't told apart. Wavenumbers are with the slab held still, so by the reduced mass the stretch of a bond to one of its atoms is too low, by up to about half where that atom is much the lighter.", "search": "The learned potential PET-MAD relaxed 112 starts, which were made by docking it at random sites. It then tried 64 changes to the lowest. Another learned potential relaxed 144 more starts. DFT relaxed 2 of the proposed structures.", "known_errors": ["Against 9 binding energies of H, O and small molecules on Ru, Rh and Ir, derived from measurements, the mean absolute error was 0.33 eV (29% of the mean size) in rev-vdW-DF2, 0.49 (43%) in r²SCAN+rVV10, 0.33 (29%) in optB88-vdW and 0.29 (25%) in RPBE. In rev-vdW-DF2, all of them were too strong. RPBE's error is mostly that of NH₃ and two alkanes, which it binds too weakly or not at all. In rev-vdW-DF2, 7 differences between them of over 0.2 eV (0.61 on average) were 25% off, and 100% had the right sign. So rev-vdW-DF2 missed our pass mark (0.2 eV and 25%, with differences under 50% off and 85% right in sign). Trends between faces are barely tested. No measured case had a halogen, a precursor or a large ligand, or was on Mo or a compound.", "A random 75 early fragments were searched again, about three times as hard and from another seed. In rev-vdW-DF2 that found a state over 0.1 eV lower (3% of a mean formation energy) in 6 of them, by at most 0.8 eV. The larger ones among them had had about 50 to 65 starts on PET-MAD, where later ones have 112."], "adsorption_energy_eV": {"reaction": "N(CH3)3(g) → N(CH3)3*", "rev-vdW-DF2": -1.25, "r²SCAN+rVV10": -1.38, "optB88-vdW": -1.31, "RPBE": -0.41, "range": "0.97 eV, 89% of their mean size (0.13 eV without RPBE)", "signs": "agree"}, "formation_energy_eV": {"reaction": "3 CH4(g) + NH3(g) → N(CH3)3* + 3 H2(g)", "rev-vdW-DF2": 1.38, "r²SCAN+rVV10": 1.58, "optB88-vdW": 1.3, "RPBE": 2.75, "range": "1.45 eV, 83% of their mean size (0.28 eV without RPBE)", "signs": "agree"}, "desorption": {"about": "Whole, by detailed balance with an ideal gas, assuming that every collision sticks with no barrier, on 15 sites a nm². It may react sooner. The adsorbate's atoms vibrate harmonically on a rigid slab, with imaginary modes and those under 50 cm⁻¹ raised to that, which understates the entropy of what is loosely bound.", "°C": [200, 300, 400], "rev-vdW-DF2_zero_point_change_on_adsorbing_eV": 0.07, "free_energy_of_adsorption_at_10_Pa_eV": {"rev-vdW-DF2": [0.06, 0.31, 0.56], "r²SCAN+rVV10": [-0.07, 0.18, 0.43], "optB88-vdW": [-0.01, 0.25, 0.5]}, "log10_rate_constant_per_s": {"rev-vdW-DF2": [4.7, 6.7, 8.2], "r²SCAN+rVV10": [3.3, 5.6, 7.2], "optB88-vdW": [3.9, 6.1, 7.7], "range": [1.4, 1.1, 1.0]}, "unbound_at_this_structure_or_too_weakly_bound_for_a_rate_in": ["RPBE"]}, "in_rev-vdW-DF2": {"bonded": "N to 1 Al", "bonds_to_the_slab_Å": {"N5–Al(s)": [2.15]}, "own_bonds_Å": {"C1–N5": 1.48, "N5–C6": 1.49, "N5–C10": 1.48}, "bader_charge_e": -0.12, "bader_charges_e": {"C1": 0.28, "N5": -1.12, "C6": 0.27, "C10": 0.28}, "work_function_eV": {"clean": 4.09, "with_it": 3.18}, "largest_move_of_a_slab_atom_Å": 0.25, "wavenumbers_cm-1": "50 75 79 165 213 218 264 315 320 413 418 482 800 977 981 1033 1077 1078 1202 1224 1228 1379 1381 1415 1421 1425 1429 1442 1443 1457 2910 2913 2920 2985 2987 2999 3019 3020 3025", "structure_Å": "C1 0.00 0.00 2.72; H2 0.49 -0.93 2.41; H3 0.08 0.12 3.82; H4 0.50 0.85 2.23; N5 -1.43 -0.03 2.32; C6 -2.11 -1.13 3.06; H7 -3.17 -1.15 2.78; H8 -1.64 -2.09 2.79; H9 -2.01 -0.96 4.15; C10 -2.06 1.26 2.71; H11 -3.10 1.27 2.39; H12 -2.00 1.39 3.81; H13 -1.52 2.08 2.22; Al(s) -1.67 -0.44 0.23"}, "run_times": ["a search for a fragment's poses with the learned potential PET-MAD (128 atoms): 937 s on 16 vCPUs (Intel Xeon).", "relaxations with a learned potential, and not DFT (128 atoms): 26 s on one shared H100.", "rev-vdW-DF2 relaxation of a slab, 3 runs (115 to 128 atoms): 109 to 794 s each on 16 vCPUs (Intel Xeon).", "rev-vdW-DF2 single point on a slab, with a search for lower electronic states, 3 runs (115 to 128 atoms): 61 to 1,511 s each on 16 vCPUs (Intel Xeon).", "r²SCAN+rVV10 single point on a slab, with a search for lower electronic states, 2 runs (115 to 128 atoms): 171 to 246 s each on 16 vCPUs (AMD EPYC).", "optB88-vdW single point on a slab, with a search for lower electronic states, 2 runs (115 to 128 atoms): 70 to 266 s each on 16 vCPUs (AMD EPYC, Intel Xeon).", "RPBE single point on a slab, with a search for lower electronic states, 2 runs (115 to 128 atoms): 43 to 50 s each on 16 vCPUs (AMD EPYC).", "rev-vdW-DF2 force constants of an adsorbate by finite differences in the DFT code, 3 runs (128 atoms): 649 to 1,618 s each on 16 vCPUs (AMD EPYC, Intel Xeon)."]}